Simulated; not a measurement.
{"formula": "BaPd2P2", "space_group": "P4/mmm", "property": "surface energy and work function", "of": {"face": "(1 0 1)", "terminations": ["Pd, with P at 1.00 Å beneath it as cut", "P, with BaPd at 0.71 Å beneath it as cut"]}, "method": {"name": "r²SCAN on a slab", "program": "dft", "known_error": "In our r²SCAN tests, work functions were 0.2 eV too low on average and up to 0.7 (37 faces of 16 crystals), and five elements' mean surface energies within 21% of measurement; compounds' are untested."}, "notes": ["The surface stress is rough: in our test on one face of a metal, it went from 0.8 to 1.9 N/m with the mesh and the thickness.", "The cut breaks 13.1 Ba–P (3.46 Å), 6.5 Pd–P (2.44 Å) and 6.5 Pd–Pd (3.02 Å) bonds per nm², for the two new faces together.", "The slab's two sides differ, so its energy and stress are their means, and any pair of numbers is in the order of the terminations.", "The slab is bare and stoichiometric. A learned potential (PET-OMat) chose its cut and starting positions, from which r²SCAN relaxed it, with its middle held. A reconstruction may have been missed, and no other thickness was tried."], "caution": "The crystal's structure or ground state is in some doubt; see the notes after the results.", "values": {"mean_surface_energy_J_per_m2": 0.86, "work_function_eV": [3.52, 3.71], "mean_tensile_surface_stress_averaged_over_directions_N_per_m": 0.9, "outer_atoms_move_out_from_slab_middle_A": [{"Pd": -0.15}, {"P": -0.05}]}, "structure": {"cell": {"a": 4.277, "c": 5.727}, "sites": [["Ba", "1a", 0, 0, 0], ["Pd", "2e", 0, 0.5, 0.5], ["P", "2h", 0.5, 0.5, 0.2931]], "relaxed_in": "r²SCAN", "starting_structure": "a calculated one from the Materials Project", "slab": {"atoms": 25, "thickness_A": 17.1, "surface_cell": {"a": 4.28, "b": 7.15, "gamma": 90.0}}}, "ground_state": {"method": "r²SCAN", "program": "dft", "energy_above_hull_meV_per_atom": 0, "magnetic_order": "none"}, "notes_on_the_results": {"notes": ["Another cut of this face gives 0.86 J/m².", "The remaining notes are on the crystal's structure and ground state.", "Learned potentials relaxed some other structures of this formula and put them higher, and DFT didn't calculate them, so one may still be lower."]}, "run_times": {"this_property": ["The learned potential PET-OMat, first guess at the structure, which DFT may not use (5 atoms): 11 s on 4 vCPUs (Intel Xeon).", "The learned potential PET-OMat, screening and relaxations of candidate slabs, 3 runs (at most 112 atoms): from 36 s (1 face) to 3.9 min (12 faces) on 16 vCPUs (AMD EPYC), summing to 5.1 min.", "r²SCAN relaxation in a fixed cell, 5 runs (cell with vacuum): from 25 s (30 atoms, 36 k-points, 4 steps) to 98 s (25 atoms, 54 k-points, 6 steps) on 16 vCPUs (AMD EPYC), summing to 4.7 min.", "r²SCAN single point, 8 runs: from 14 s (10 atoms, 972 k-points) to 93 s (50 atoms, 52 k-points, cell with vacuum) on 16 vCPUs (AMD EPYC), summing to 5.5 min.", "r²SCAN single point, 2 runs (5 atoms): 44 s (2,080 k-points) and 46 s (1,976 k-points) on 4 vCPUs.", "Together these used 4.2 vCPU-hours.", "These runs were for 5 cuts of its faces together."]}}